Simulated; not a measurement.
{"formula": "Mg2TeSe", "space_group": "I-42d", "property": "point defect", "of": {"defect": "F on Te's site"}, "method": {"name": "DD-RSH-CAM supercell at one k-point, with the atoms held where r²SCAN+rVV10 left them after a search in PBEsol, and corrected for its size", "program": "VASP 6.6.1, with our DFT code for the band gap and the permittivities, and pydefect 0.10.1 for the correction", "known_error": "Seventeen donors' levels were 0.19 eV from measured ones on average, but the six deeper than 0.1 eV were 0.4 off and the worst 1.7."}, "notes": ["Charges from +1 to −3 were calculated, in a supercell of 48 atoms whose images lie 11.6 Å apart. There, at one mean-value k-point, away from Γ, VASP relaxed 19 defect structures with PBEsol, and then, with r²SCAN+rVV10, the best at each charge that the defect held. A relaxation stops, often at its first step in the second functional, once it is predicted to gain under 4 meV more in the first or 8 meV in the second, and that gain is counted. One that runs out of steps may have up to 50 meV left. The size correction (after Kumagai and Oba) uses a static permittivity of 7.0 to 7.1 by axis.", "VASP then ran DD-RSH-CAM on four of the defect's structures and on the perfect cell, with the atoms held. Those are the states that were stable in r²SCAN or might become so, and the hybrid hasn't tested any other charge. The valence-band top is the perfect cell's highest level, moved by r²SCAN's step from its k-point to the true top, and the gap of 4.0 eV is DD-RSH-CAM's by our DFT code. These values leave out spin–orbit coupling, which narrows the ground state's gap by 0.17 eV. DD-RSH-CAM's share of exact exchange falls from 100% at short range to 21% at long range, which is the inverse of the crystal's electronic permittivity, and is half way between at 0.4 Å.", "Only the nearest neighbours are listed, so longer bonds may be left out.", "The remaining notes are on the crystal's structure and ground state.", "The gap in r²SCAN+rVV10 is typically 20 to 30% too narrow, by our tests.", "With spin–orbit coupling a gap in r²SCAN+rVV10 is usually too narrow, so it needn't be nearer the real one than the gap without."], "structure": {"cell": {"a": 6.189, "c": 12.314}, "sites": [["Mg", "8d", 0.2773, 0.25, 0.125], ["Te", "4a", 0, 0, 0], ["Se", "4b", 0, 0, 0.5]], "relaxed_in": "r²SCAN+rVV10", "starting_structure": "a calculated one from the Alexandria database"}, "values": {"host_band_gap_eV": 4.02, "stable_charges": [1, -1], "further_charges_may_be_stable": true, "transition_levels": [{"charges": "+1/-1", "above_valence_band_eV": 3.07, "below_conduction_band_eV": 0.94}]}, "ground_state": {"method": "r²SCAN+rVV10", "program": "our DFT code", "energy_above_hull_meV_per_atom": 22, "magnetic_order": "none"}, "notes_on_the_results": {"notes": ["As the Fermi level rises through the gap, the defect's charge goes from +1 to −1. (+1/−1) lies 3.07 eV above the valence-band top and 0.94 eV below the conduction-band bottom. It takes more than one electron at once, but there the charge 0 lies 0.03 eV higher, so near that a negative U isn't shown.", "Counting from the valence-band top, the study from r²SCAN+rVV10's energies, in HSE06's gap of 3.3 eV, has (+1/0) at 2.46 eV; (0/−1) at 2.62 eV. That puts (+1/0) 0.81 eV and (0/−1) 0.65 eV below HSE06's conduction-band bottom.", "At a charge of +1, it has 2 Mg at 1.94 Å, where Te had 4 Mg at 2.78 Å (of which 2 Mg are now 4.10 to 4.13 Å away), and lies 1.0 Å off the site. At a charge of −1, it has 2 Mg at 1.90 Å, where Te had 4 Mg at 2.78 Å (of which 2 Mg are now 3.49 to 3.55 Å away), and lies 1.6 Å off the site.", "The remaining notes are on the crystal's structure and ground state.", "An estimate puts this formula's other structure higher. It rests on a stored DFT result in our DFT code's r²SCAN, shifted by a fit to the scale of our DFT code's r²SCAN+rVV10. Only the shift depends on a structure that a learned potential relaxed."]}, "run_times": {"this_property": ["Our DFT code, r²SCAN DFPT permittivity and Born charges with their ground state (8 atoms, 75 k-points, further k-points of its own for the field's response): 12 s on 16 vCPUs (AMD EPYC).", "Our DFT code, RPA@r²SCAN dielectric matrix at one q-point with its ground state (8 atoms, 4 k-points, 984 empty bands, 150 eV screening cutoff): 17 s on 16 vCPUs (AMD EPYC).", "Our DFT code, DD-RSH-CAM single point (8 atoms, 75 k-points): 45 s on 16 vCPUs (AMD EPYC).", "Our DFT code, DD-RSH-CAM's screened stand-in single point with band energies (8 atoms, 75 k-points, bands at 2 k-points): 76 s on 16 vCPUs (AMD EPYC).", "Our DFT code, r²SCAN single point, 2 runs (8 atoms): 7 s (36 k-points) and 9 s (144 k-points) on 4 vCPUs (AMD EPYC).", "Our DFT code, r²SCAN single point with band energies, 3 runs (8 atoms): from 10 s (36 k-points, bands at 9 k-points) to 12 s (36 k-points, bands at 49 k-points) on 4 vCPUs (AMD EPYC), summing to 33 s.", "Our DFT code, HSE06 single point with band energies (8 atoms, 3×3×3 k-mesh, bands at 2 k-points): 22 s on 16 vCPUs (AMD EPYC).", "Our DFT code, r²SCAN DFPT Γ-point phonons, permittivity and Born charges with their ground state (8 atoms, 36 k-points, further k-points of its own for the field's response): 87 s on 4 vCPUs (AMD EPYC).", "pydefect, finite-size charge corrections, 22 runs: 2 to 3 s each on 4 vCPUs (AMD EPYC), summing to 54 s.", "Its runs, timed or not, include those on the perfect crystal, and the semilocal search for the defect's structures."]}}